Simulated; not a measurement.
{"formula": "BePo", "space_group": "P6_3mc", "property": "refractive index and optical absorption", "method": {"name": "r²SCAN with spin–orbit coupling, by independent particles, with the shift that would give HSE06's gap without the coupling, and without excitons, local fields or phonons", "program": "dft", "known_error": "In our tests it missed 15 measured gaps of compounds of Tl, Pb or Bi by 0.4 eV on average, mostly too low, and eight refractive indices were 4% too high."}, "notes": ["Each transition is smeared by 0.1 eV, which limits how well an onset is placed.", "The remaining notes are on the crystal's structure and ground state.", "Nearly all the compounds of Po from which the hull is built are copies of like elements' compounds, so a missing competing phase is likelier than usual.", "Without spin–orbit coupling, the gap in r²SCAN+rVV10 of a compound of Pb, Bi or Po can be far wider than the real one, as it is in PbTe and Bi₂Te₃.", "With spin–orbit coupling a gap in r²SCAN+rVV10 is usually too narrow, so it needn't be nearer the real one than the gap without."], "caution": "Some of these results are doubtful; see the notes after them.", "structure": {"cell": {"a": 4.119, "c": 6.797}, "sites": [["Be", "2b", "1/3", "2/3", 0], ["Po", "2b", "1/3", "2/3", 0.3735]], "relaxed_in": "r²SCAN+rVV10", "starting_structure": "a guess, made by putting other elements into another crystal's structure, with its cell estimated from like compounds, by learned potentials and a fit to DFT's volumes"}, "values": {"refractive_index_at_long_wavelengths": 2.88, "electronic_permittivity": 8.32, "refractive_index_at_589_nm": 3.23, "refractive_index_at_589_nm_by_polarisation": {"across c": 3.18, "along c": 3.32}, "birefringence_at_long_wavelengths": 0.051, "birefringence_at_589_nm": 0.137, "abbe_number": null, "onset_of_direct_absorption_at_1_per_μm_eV": 1.91, "onset_above_band_gap_eV": 0.35, "onset_of_direct_absorption_at_10_per_μm_eV": 2.96, "direct_absorption_at_589_nm_per_μm": 2.2, "efficiency_of_an_ideal_solar_cell_0.5_μm_thick_by_direct_absorption_percent": 20.2}, "ground_state": {"method": "r²SCAN+rVV10", "program": "dft", "energy_above_hull_meV_per_atom": 6, "magnetic_order": "none"}, "notes_on_the_results": {"notes": ["Every transition is moved up by 0.27 eV, which without the coupling would make the least direct gap 2.47 eV, as in HSE06. The coupling narrows r²SCAN's least direct gap by 0.81 eV, to 1.39 eV, which the shift makes 1.67 eV. It narrows r²SCAN's band gap by 0.81 eV, and the same change turns the 2.38 eV in HSE06 into 1.56 eV.", "The polarisations' onsets lie close together: their spread, from where one reaches 1 per μm to where all do, is 0.07 eV.", "Up to 9 eV, the mean ε₂, smoothed by 0.1 eV, has a peak of 18 at 5.1 eV.", "Light of 589 nm lies above the direct gap, so the index there is the real part of a complex one, which we haven't tested and which can change fast with the wavelength. The mean index rises by 0.2078 from 656 to 486 nm, for an Abbe number of 10.7, which doesn't count, since the crystal absorbs at or near those wavelengths.", "Sunlight (AM1.5G) offers 26.8 mA/cm² above the band gap of 1.56 eV, of which a film 500 nm thick on a mirror, with no reflection at its front, absorbs 17.4 by direct transitions. With only the radiative loss of a perfect absorber with that gap, a film's efficiency would be 20.2%.", "Without the coupling, by the same functional and shift, absorption would reach 1 per μm at 2.64 eV, which is 0.26 eV above its band gap of 2.38 eV; the spread between polarisations would be 0.16 eV; the index at 589 nm would be 3.08; a film's efficiency would be 9.3%.", "The remaining notes are on the crystal's structure and ground state.", "The crystal lies 6 meV per atom above another structure of this formula, one built by analogy with a form of BeTe, in space group F-43m."]}, "run_times": {"this_property": ["r²SCAN single point, 2 runs (4 atoms): 5 s (144 k-points) and 13 s (486 k-points) on 4 vCPUs (Intel Xeon).", "r²SCAN single point with band energies, 4 runs (4 atoms, 144 k-points): from 6 s (bands at 15 k-points) to 9 s (bands at 65 k-points) on 4 vCPUs (Intel Xeon), summing to 29 s.", "HSE06 single point with band energies (4 atoms, 144 k-points, bands at 1 k-point): 14 s on 16 vCPUs (Intel Xeon).", "r²SCAN+SOC single point with band energies (4 atoms, 144 k-points, with a search for the band edges over many further k-points): 34 s on 16 vCPUs (Intel Xeon).", "r²SCAN+SOC single point with independent-particle optics (4 atoms, 196 k-points, 42,336-point k-mesh for the optics, 38 empty bands): 23 min on 16 vCPUs (Intel Xeon).", "r²SCAN single point with independent-particle optics (4 atoms, 196 k-points, 42,336-point k-mesh for the optics, 19 empty bands): 3.2 min on 16 vCPUs (Intel Xeon).", "r²SCAN single point with independent-particle optics (4 atoms, 196 k-points, 19 empty bands, k·p interpolation between the k-points): 87 s on 4 vCPUs (Intel Xeon).", "Together these used 7.4 vCPU-hours."]}}